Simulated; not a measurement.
{"formula": "PbBeF4", "space_group": "Pnma", "property": "electric field gradients and quadrupole couplings", "method": {"name": "r²SCAN+rVV10", "program": "dft", "known_error": "In our tests on 74 crystals, 83 quadrupole couplings of various elements lay typically 10% from the measured ones, and within 25% four times in five, though small ones can be far off."}, "notes": ["The gradients are for atoms at rest. Vzz is the tensor's principal value of largest size. A coupling is the size of eQVzz/h, for the isotope's tabulated quadrupole moment Q (Stone, IAEA, INDC(NDS)-0833, 2021). A site's number counts its element's sites in the structure's order.", "Spin–orbit coupling is left out, which can move the gradients at and beside Pb. In our tests it moved some heavy elements' by next to nothing, and Bi's in Bi₂Se₃ by over half.", "We haven't compared a gradient at Pb with measurement, so the known error doesn't cover it.", "The remaining notes are on the crystal's structure and ground state.", "Without spin–orbit coupling, the gap in r²SCAN+rVV10 of a halide of Tl or Pb is typically about 10% too narrow.", "With spin–orbit coupling a gap in r²SCAN+rVV10 is usually too narrow, so it needn't be nearer the real one than the gap without."], "caution": "The crystal's structure or ground state is in some doubt; see the notes after the results.", "values": {"sites": {"Pb": {"Vzz_1e21_V_per_m2": -15.6, "asymmetry": 0.58}, "Be": {"Vzz_1e21_V_per_m2": 0.07, "asymmetry": 0.4, "Vzz_axis": "at 85° to its shortest bond (to F)", "isotope": "9Be", "quadrupole_coupling_size_MHz": 0.089, "highest_NQR_line_MHz": 0.046}, "F1": {"Vzz_1e21_V_per_m2": 7.89, "asymmetry": 0.22}, "F2": {"Vzz_1e21_V_per_m2": 5.64, "asymmetry": 0.46}, "F3": {"Vzz_1e21_V_per_m2": 8.31, "asymmetry": 0.25}}}, "structure": {"cell": {"a": 8.736, "b": 5.334, "c": 6.996}, "sites": [["Pb", "4c", 0.2428, 0.25, 0.2512], ["Be", "4c", 0.0584, 0.25, 0.764], ["F", "4c", 0.1328, 0.25, 0.5622], ["F", "4c", 0.2003, 0.25, 0.9021], ["F", "8d", -0.0329, 0.0091, 0.7954]], "relaxed_in": "r²SCAN+rVV10", "starting_structure": "a calculated one from the Materials Project"}, "ground_state": {"method": "r²SCAN+rVV10", "program": "dft", "energy_above_hull_meV_per_atom": 58, "magnetic_order": "none"}, "notes_on_the_results": {"notes": ["The remaining notes are on the crystal's structure and ground state.", "The crystal's relaxation moved far from the starting structure.", "The crystal lies 58 meV per atom above another structure of this formula, one built by analogy with a form of SrBeF₄, in space group P2_1/c."]}, "run_times": {"this_property": ["r²SCAN+rVV10 single point with electric field gradients (24 atoms, 120 k-points): 9 s on 16 vCPUs (AMD EPYC)."]}}